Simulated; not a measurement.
{"formula": "AgBi2RhO6", "space_group": "R3", "property": "effective masses", "method": {"name": "r²SCAN without spin–orbit coupling or phonons, as the bare bands' conductivity masses, averaged over each edge's carriers at 300 K", "program": "The DFT code and BoltzTraP2 26.3.1", "known_error": "We have no test on the edges of a gap that may lie between d levels, whose masses depend strongly on the functional."}, "notes": ["A carrier's mass is the harmonic mean over directions.", "The distance to the next band is the least at one k-point, among the states within 0.1 eV of the edge.", "Spin–orbit coupling on its heavy atoms can change the masses markedly.", "Coordinates of k are in the reciprocal axes of the conventional cell.", "The remaining notes are on the crystal's structure and ground state.", "r²SCAN puts Cu's and Ag's filled d levels too high, so such a compound's gap is typically 0.8 to 1.5 eV too narrow, and can close."], "caution": "Some of these results are doubtful; see the notes after them.", "structure": {"cell": {"a": 5.596, "c": 15.588}, "sites": [["Ag", "3a", 0, 0, 0], ["Bi", "3a", 0, 0, 0.2132], ["Bi", "3a", 0, 0, 0.7342], ["Rh", "3a", 0, 0, 0.5323], ["O", "9b", 0.0389, 0.3452, 0.1304], ["O", "9b", 0.0615, 0.6874, 0.2769]], "relaxed_in": "r²SCAN", "starting_structure": "a calculated one from the Alexandria database"}, "values": {"electron_mass_mₑ": 0.81, "electron_masses_by_direction_mₑ": {"in the ab plane": 0.78, "along c": 0.88}, "electron_density_of_states_mass_mₑ": 2.1, "effective_density_of_conduction_states_at_300_K_per_cm3": 7.5e+19, "conduction_bottom_at": "zone-boundary point k = (0.5, 0, 0.5)", "distance_to_the_next_conduction_band_eV": 1.92, "hole_mass_mₑ": 1.7, "hole_masses_by_direction_mₑ": {"in the ab plane": 1.4, "along c": 3.2}, "hole_density_of_states_mass_mₑ": 5.1, "effective_density_of_valence_states_at_300_K_per_cm3": 2.9e+20, "valence_top_at": "zone-boundary point k = (0.5, 0, 0.5)", "distance_to_the_next_valence_band_eV": 0.33}, "ground_state": {"method": "r²SCAN", "program": "dft", "energy_above_hull_meV_per_atom": 61, "magnetic_order": "none"}, "notes_on_the_results": {"notes": ["The gap of these bands, 0.29 eV, is well under HSE06's with spin–orbit coupling, 0.86, but HSE06 can overstate the gaps of such compounds, so either may be the nearer."]}, "run_times": {"this_property": ["r²SCAN single point with band energies (10 atoms, 196 k-points, bands at 74 k-points): 25 s on 4 vCPUs (AMD EPYC).", "r²SCAN single point with band energies, 4 runs (10 atoms, 196 k-points): from 14 s (bands at 264 k-points) to 21 s (bands at 320 k-points) on 16 vCPUs (AMD EPYC), summing to 72 s.", "BoltzTraP2, band interpolation and Boltzmann transport (10 atoms, 3 bands, 574 irreducible k-points): 9 s on 4 vCPUs (AMD EPYC).", "Together these used 21 vCPU-minutes."]}}